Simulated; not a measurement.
{"formula": "Ti2O3", "space_group": "C2/m", "property": "refractive index and optical absorption", "method": {"name": "r²SCAN+U by independent particles, moved to HSE06's gap, without excitons, local fields, phonons or spin–orbit coupling", "program": "dft", "known_error": "We have no test on magnets, and in our tests on 54 other crystals with direct gaps over 1.2 eV, it missed the refractive index measured below the gap by 3% on average."}, "notes": ["In a magnet one shift for all transitions is crude, and those within an ion's own shell, which colour many such crystals, are missing. Its magnetic order, with its orbitals, has less symmetry than the given structure, and so adds to any difference between polarisations. Domains, or warmth, would average that part out.", "HSE06 can hold up moments and open a false gap in a compound that is really a metal, as many with one d electron or a mixed valence are.", "The onsets share the error of HSE06's gap. In our tests on seven magnetic oxides of Ti or V, HSE06's gap was 0.9 to 2.2 eV wider than the measured one.", "The remaining notes are on the crystal's structure and ground state.", "r²SCAN+U can choose the wrong magnetic order, or give one to a crystal that really has none.", "A U can give moments to a compound with one d electron that really has none, as it does the metal SrVO₃, and VO₂, whose ions really pair."], "caution": "Some of these results are doubtful; see the notes after them.", "values": {"refractive_index_at_long_wavelengths": 2.27, "electronic_permittivity": 5.15, "refractive_index_at_589_nm": 2.47, "refractive_index_at_589_nm_by_polarisation": {"nearly perpendicular to the ab plane": 2.4, "at 13° from b": 2.49, "at 14° from a": 2.52}, "birefringence_at_long_wavelengths": 0.078, "birefringence_at_589_nm": 0.126, "abbe_number": null, "onset_of_direct_absorption_at_1_per_μm_eV": 2.16, "onset_above_band_gap_eV": 0.3, "onset_of_direct_absorption_at_10_per_μm_eV": 2.81, "direct_absorption_at_589_nm_per_μm": 0.84, "efficiency_of_an_ideal_solar_cell_0.5_μm_thick_by_direct_absorption_percent": 18.0}, "measured": ["Measured on Ti2O3 (R-3c): electronic permittivity 27.7 (along c, IR reflectance oscillator fit).", "Measured on Ti2O3 (R-3c): electronic permittivity 31.2 (in the basal plane, IR reflectance oscillator fit)."], "structure": {"cell": {"a": 11.485, "b": 3.039, "c": 6.629, "beta": 106.42}, "sites": [["Ti", "4i", 0.1422, 0, 0.3242], ["Ti", "4i", 0.3542, 0, 0.1769], ["O", "4i", 0.162, 0, 0.0397], ["O", "4i", 0.2058, 0, 0.6373], ["O", "4i", 0.4759, 0, 0.7098]], "relaxed_in": "r²SCAN+U (U = 1.4 eV on Ti)", "starting_structure": "a calculated one from the Open Quantum Materials Database"}, "ground_state": {"method": "r²SCAN+U", "program": "dft", "energy_above_hull_meV_per_atom": 9, "magnetic_order": "antiferromagnetic"}, "notes_on_the_results": {"notes": ["Every transition is moved up by 0.81 eV, which makes the least direct gap 1.89 eV, as in HSE06. The band gap in HSE06 is 1.86 eV, and without phonons nothing is absorbed between the two.", "The transition across r²SCAN+U's least direct gap is forbidden or nearly so: its Kane energy 2|p|²/m is under 0.01 eV. No transition at that point up to 3.0 eV higher has a mean Kane energy of 1 eV.", "Some polarisation reaches 1 per μm at 2.02 eV, and at 2.24 eV all of them do, a spread of 0.23 eV. The first polarisation lies at 47° from c and the last at 28° from c, 67° apart.", "Up to 9 eV, the mean ε₂, smoothed by 0.1 eV, has a peak of 2.2 at 3.0 eV.", "Light of 589 nm lies above the direct gap, so the index there is the real part of a complex one, which we haven't tested and which can change fast with the wavelength. The mean index rises by 0.1832 from 656 to 486 nm, for an Abbe number of 8.0, which doesn't count, since the crystal absorbs at or near those wavelengths.", "Sunlight (AM1.5G) offers 18.1 mA/cm² above the band gap of 1.86 eV, of which a film 500 nm thick on a mirror, with no reflection at its front, absorbs 12.7. With only the radiative loss of a perfect absorber with that gap, a film's efficiency would be 18.0%.", "The remaining notes are on the crystal's structure and ground state.", "The crystal lies 9 meV per atom above another structure of this formula, one from OQMD in space group Immm."]}, "run_times": {"this_property": ["HSE06 single point with band energies (20 atoms, 36 k-points, bands at 8 k-points, spin-polarised): 84 s on 16 vCPUs (Intel Xeon).", "r²SCAN+U single point with independent-particle optics (20 atoms, 240 k-points, 120-point k-mesh for the optics, 176 bands, k·p interpolation between the k-points, spin-polarised): 2.8 min on 16 vCPUs (Intel Xeon).", "r²SCAN+U single point with independent-particle optics (20 atoms, 240 k-points, 1 k-point for the optics, 65 empty bands, spin-polarised): 1.9 min on 16 vCPUs (Intel Xeon).", "Together these used 96 vCPU-minutes."]}}